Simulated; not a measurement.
{"material": "amorphous SiO₂/largely crystalline HfO₂ with an oxide layer of Ge, at 3.6×10¹⁴ cations/cm²", "family": "thinner and thicker dipole layers between amorphous silica and largely crystalline hafnia", "design": {"dopant": "Ge", "codopant": null, "share": 50, "cations": 4}, "added_cations_1e14_per_cm2": {"Ge": 3.63}, "method": "Learned potentials made this structure. NEP89 quenched the two films, and PET-MAD relaxed them, and then, with every mass set to 25 u, melted the middle of the stack at 5000 K, held it at 3200 K for 4.5 ps, cooled it to 1400 K in 9 ps and then to 100 K, and relaxed it. r²SCAN at 500 eV (PAW, Γ point, dipole correction) then relaxed it for up to 12 steps, towards 0.12 eV/Å. Atoms tagged 0 stayed where the potentials put them, and those tagged 2 moved as one body. The undoped stacks' and crystalline oxides' values were calculated beforehand in the DFT code, with the same PAW files. A threshold shift is the vacuum step of a blank, which is the same stack with a layer of HfO₂, less this stack's. The blank's layer has as many cations as this one. What HSE06 adds to the blank is taken from a blank with eight. No cell was tested for whether bonds still join the silica to the hafnia.", "check_against_measurements": "At this dose the method failed its check. With La, Al and Y, mean shifts from the blank were 0.165 V off, where predicting no shift gives 0.166, though the three came out in the measured order. From the stack with no layer, which wasn't the check's zero, they were 0.05 V off. The measured values were interpolated or scaled from other doses, and the other elements and quantities are unchecked at this one. No measured shift was compared for Ge.", "limits": "There is no silicon channel, gate metal or fixed charge, and the layer was put at the interface by hand. The potentials have no explicit long-range electrostatics. PET-MAD's energies favour large dipoles more than r²SCAN's do, so it probably exaggerates differences between layers. The slab's free faces can set its gap. The melt's height is fixed by an assumed volume for each oxide, which the added thickness mostly repeats.", "note": "This is one small glass. Its step scatters from glass to glass by 0.6 to 1.2 V, depending on the layer, so only the mean of many is a prediction. A state's shares are as the DFT code divides it among the atoms, and another division would give other shares.", "zero_of_the_shifts": "The blank only adds HfO₂ to HfO₂, which should shift nothing, yet its vacuum step lies 0.21 ± 0.05 V from that of the stack with no layer, for an unknown cause. So the zero of these shifts is unsure by about that much, and those from the blank were mostly more negative than the measured ones.", "threshold_shift_of_all_cells_V": {"mean": 0.013, "standard_error": 0.075, "cells": 125, "mean_from_the_stack_with_no_layer": 0.232}, "r2SCAN": {"vacuum_step_hafnia_less_silica_eV": -1.59, "slab_gap_eV": 4.278, "highest_filled_state_shares": {"O": 0.95, "Si": 0.0, "Hf": 0.03, "Ge": 0.02}, "lowest_empty_state_shares": {"O": 0.39, "Si": 0.0, "Hf": 0.6, "Ge": 0.0}, "threshold_shift_V": -0.288, "largest_force_left_eV_per_angstrom": 0.083, "dopants": {"Ge": {"effective_coordination_number": 3.94, "oxygen_bond_angstrom": 1.751, "share_of_its_oxygens_on_Si": 0.36, "share_of_its_oxygens_on_Hf": 0.5}}, "Si_O_Si_bridges": 44, "oxygens_on_one_Si": 8, "O_O_bonds": 0}, "structure_from_the_learned_potentials": {"cell_angstrom": [10.5, 10.5, 28.0], "elements": "O Si Si O O Si Si O O Si O O O O O O Si Si O O O O O Si O O O O O Si O O Si Si Si O O O O O Si O Si O O Si O Si O O O O O O Si Si Si O Si O Si O O O O O Si Si Si O O O O O Hf O O O O O Hf O Hf O Hf O O O O Hf O O O O O Hf O Hf Hf O Hf O O Hf Hf O O O O Hf O O Hf O O Hf Hf O Hf Hf O Hf Hf O O O Hf O O O O Hf O Hf O O Hf Hf O O O O O O O O O O Ge O Ge Ge O O Ge O", "tags": "100010010110110111110011000011111010011100101100100110011100101100100111222212212121221211222221122221211212112212211212111111212112211222111111111111111111", "positions_angstrom": [[0.95, 3.766, 10.659], [0.858, 0.258, 6.612], [0.683, 7.931, 6.264], [0.767, 7.976, 7.894], [5.532, 0.158, 11.746], [5.648, 7.048, 6.519], [1.409, 3.101, 6.677], [4.694, 6.458, 12.962], [6.904, 7.275, 5.466], [2.654, 1.551, 12.17], [0.145, 9.016, 12.143], [8.52, 2.298, 8.139], [4.086, 1.89, 12.892], [8.564, 0.628, 15.84], [2.857, 6.079, 7.984], [2.334, 10.488, 12.326], [3.634, 7.46, 13.732], [5.534, 1.209, 12.963], [8.602, 7.712, 10.98], [1.937, 8.92, 10.202], [10.346, 3.455, 6.419], [1.143, 9.414, 5.73], [3.373, 4.142, 14.806], [9.376, 9.087, 11.139], [4.306, 6.373, 5.863], [8.108, 4.556, 6.918], [7.948, 8.412, 7.551], [8.141, 2.042, 5.666], [8.078, 9.974, 11.627], [7.836, 2.747, 9.521], [9.832, 5.626, 11.525], [1.799, 6.174, 10.399], [5.532, 6.667, 11.561], [8.178, 8.204, 5.93], [6.54, 9.586, 11.118], [1.36, 10.481, 8.135], [1.685, 6.778, 5.736], [2.644, 1.843, 10.573], [6.395, 9.44, 9.531], [2.596, 7.985, 12.61], [8.206, 0.493, 6.22], [6.148, 6.028, 7.667], [0.889, 5.212, 11.373], [6.993, 0.261, 7.315], [2.752, 6.56, 14.788], [1.751, 9.092, 11.817], [1.627, 2.932, 8.264], [8.802, 3.104, 6.743], [9.965, 9.539, 9.695], [5.395, 8.51, 7.248], [6.852, 3.969, 9.169], [8.746, 3.279, 10.805], [4.502, 6.461, 10.286], [9.749, 0.4, 6.734], [2.838, 5.842, 6.39], [2.151, 3.152, 9.768], [8.448, 6.133, 10.822], [6.838, 8.261, 14.666], [6.639, 9.308, 7.983], [1.596, 1.596, 6.044], [2.096, 5.128, 14.348], [2.412, 4.269, 6.104], [6.936, 5.803, 11.421], [7.276, 1.453, 10.313], [9.667, 7.594, 5.741], [8.064, 9.692, 5.225], [3.176, 5.802, 9.577], [0.899, 9.18, 8.985], [7.376, 5.182, 8.235], [8.453, 5.897, 9.208], [1.635, 5.228, 12.812], [3.39, 4.197, 9.716], [4.552, 6.533, 20.964], [4.222, 8.282, 22.774], [3.073, 10.033, 22.349], [7.031, 4.783, 22.728], [0.716, 4.777, 19.225], [9.475, 8.286, 22.772], [7.074, 10.036, 20.769], [6.669, 2.367, 12.828], [0.41, 1.283, 21.242], [0.325, 6.439, 17.18], [5.666, 4.782, 21.25], [8.583, 5.838, 15.01], [3.076, 3.032, 22.346], [1.779, 4.788, 22.725], [3.039, 5.06, 18.093], [7.079, 6.527, 20.767], [2.922, 2.839, 17.032], [7.031, 10.113, 18.618], [4.55, 3.033, 20.955], [4.548, 10.035, 20.964], [9.801, 6.536, 20.959], [1.777, 1.283, 22.715], [9.474, 4.788, 22.775], [2.056, 9.785, 18.711], [3.477, 0.875, 15.53], [8.33, 6.533, 22.352], [5.664, 1.285, 21.253], [9.472, 1.279, 22.77], [8.328, 3.034, 22.357], [3.268, 0.826, 18.598], [1.824, 3.037, 20.762], [1.621, 3.096, 18.623], [4.292, 4.613, 16.658], [7.08, 3.033, 20.77], [5.93, 0.458, 14.335], [9.8, 3.037, 20.966], [8.91, 9.746, 18.177], [2.188, 2.28, 15.071], [9.794, 10.033, 20.954], [7.033, 8.282, 22.72], [9.626, 4.681, 16.311], [1.824, 10.03, 20.761], [1.828, 6.532, 20.762], [9.899, 1.027, 17.376], [7.024, 3.152, 18.601], [4.219, 1.287, 22.774], [6.749, 6.431, 18.375], [3.076, 6.532, 22.35], [5.839, 4.768, 19.183], [4.473, 1.306, 17.182], [1.774, 6.52, 18.64], [4.228, 8.676, 14.613], [0.037, 3.043, 17.401], [0.541, 8.239, 19.16], [0.415, 4.787, 21.247], [5.524, 6.124, 16.862], [1.781, 8.285, 22.719], [0.687, 1.266, 19.114], [2.986, 8.11, 18.332], [8.328, 10.032, 22.351], [7.03, 1.287, 22.729], [10.046, 8.33, 17.248], [6.187, 8.306, 19.079], [4.221, 4.779, 22.769], [0.414, 8.286, 21.244], [5.662, 8.284, 21.25], [8.12, 4.722, 17.864], [5.582, 3.075, 17.046], [8.267, 1.626, 18.423], [8.079, 7.457, 17.173], [5.843, 1.275, 19.031], [5.755, 10.085, 16.853], [1.692, 2.386, 13.138], [0.812, 9.943, 17.137], [5.991, 8.198, 11.697], [9.665, 8.428, 15.297], [8.217, 7.469, 15.33], [0.945, 4.449, 15.244], [8.08, 2.015, 11.864], [5.68, 9.459, 15.169], [0.415, 1.448, 15.396], [9.324, 1.454, 12.947], [9.276, 1.7, 14.679], [8.808, 3.286, 15.184]]}, "structure_after_r2SCAN": {"cell_angstrom": [10.5, 10.5, 28.0], "elements": "O Si Si O O Si Si O O Si O O O O O O Si Si O O O O O Si O O O O O Si O O Si Si Si O O O O O Si O Si O O Si O Si O O O O O O Si Si Si O Si O Si O O O O O Si Si Si O O O O O Hf O O O O O Hf O Hf O Hf O O O O Hf O O O O O Hf O Hf Hf O Hf O O Hf Hf O O O O Hf O O Hf O O Hf Hf O Hf Hf O Hf Hf O O O Hf O O O O Hf O Hf O O Hf Hf O O O O O O O O O O Ge O Ge Ge O O Ge O", "tags": "100010010110110111110011000011111010011100101100100110011100101100100111222212212121221211222221122221211212112212211212111111212112211222111111111111111111", "positions_angstrom": [[0.881, 3.697, 10.622], [0.858, 0.258, 6.612], [0.683, 7.931, 6.264], [0.767, 7.976, 7.894], [5.48, 0.108, 11.71], [5.648, 7.048, 6.519], [1.409, 3.101, 6.677], [4.576, 6.378, 12.947], [6.904, 7.275, 5.466], [2.649, 1.463, 12.154], [0.123, 9.08, 12.131], [8.52, 2.298, 8.139], [4.077, 1.922, 12.793], [8.256, 0.408, 15.738], [2.857, 6.079, 7.984], [2.461, 10.374, 12.311], [3.443, 7.297, 13.712], [5.462, 1.141, 12.941], [8.594, 7.688, 11.042], [1.925, 8.882, 10.194], [10.346, 3.455, 6.419], [1.143, 9.414, 5.73], [3.115, 3.965, 14.894], [9.35, 9.079, 11.13], [4.306, 6.373, 5.863], [8.108, 4.556, 6.918], [7.948, 8.412, 7.551], [8.141, 2.042, 5.666], [8.023, 9.95, 11.591], [7.804, 2.722, 9.513], [9.758, 5.551, 11.521], [1.731, 6.102, 10.395], [5.452, 6.62, 11.572], [8.178, 8.204, 5.93], [6.485, 9.521, 11.114], [1.36, 10.481, 8.135], [1.685, 6.778, 5.736], [2.576, 1.775, 10.561], [6.382, 9.374, 9.53], [2.433, 7.833, 12.576], [8.206, 0.493, 6.22], [6.148, 6.028, 7.667], [0.808, 5.128, 11.351], [6.993, 0.261, 7.315], [2.546, 6.4, 14.757], [1.729, 9.045, 11.808], [1.627, 2.932, 8.264], [8.802, 3.104, 6.743], [9.946, 9.511, 9.683], [5.395, 8.51, 7.248], [6.852, 3.969, 9.169], [8.712, 3.184, 10.819], [4.443, 6.439, 10.282], [9.749, 0.4, 6.734], [2.838, 5.842, 6.39], [2.12, 3.105, 9.775], [8.393, 6.119, 10.84], [6.57, 8.111, 14.611], [6.639, 9.308, 7.983], [1.596, 1.596, 6.044], [1.878, 4.964, 14.364], [2.412, 4.269, 6.104], [6.878, 5.787, 11.428], [7.183, 1.427, 10.254], [9.667, 7.594, 5.741], [8.064, 9.692, 5.225], [3.122, 5.764, 9.581], [0.899, 9.18, 8.985], [7.376, 5.182, 8.235], [8.422, 5.918, 9.221], [1.523, 5.049, 12.802], [3.351, 4.162, 9.75], [4.127, 6.25, 20.951], [3.797, 7.999, 22.762], [2.648, 9.75, 22.336], [6.606, 4.5, 22.715], [0.276, 4.51, 19.215], [9.05, 8.003, 22.759], [6.648, 9.753, 20.756], [6.688, 2.204, 12.877], [-0.016, 1.0, 21.229], [-0.048, 6.17, 17.147], [5.241, 4.499, 21.237], [8.2, 5.576, 14.975], [2.651, 2.749, 22.333], [1.353, 4.505, 22.712], [2.635, 4.785, 18.147], [6.654, 6.244, 20.754], [2.579, 2.575, 17.082], [6.632, 9.848, 18.612], [4.124, 2.75, 20.943], [4.123, 9.753, 20.951], [9.376, 6.253, 20.946], [1.352, 1.0, 22.702], [9.049, 4.505, 22.762], [1.636, 9.509, 18.7], [3.2, 0.718, 15.457], [7.904, 6.25, 22.339], [5.239, 1.002, 21.24], [9.047, 0.996, 22.757], [7.903, 2.751, 22.344], [2.902, 0.475, 18.552], [1.399, 2.754, 20.749], [1.214, 2.854, 18.614], [3.971, 4.351, 16.764], [6.654, 2.75, 20.758], [5.686, 0.335, 14.32], [9.375, 2.754, 20.954], [8.491, 9.491, 18.106], [1.877, 2.103, 15.081], [9.369, 9.75, 20.941], [6.608, 8.0, 22.708], [9.297, 4.451, 16.273], [1.399, 9.747, 20.749], [1.403, 6.25, 20.749], [9.515, 0.768, 17.336], [6.654, 2.887, 18.587], [3.793, 1.004, 22.762], [6.38, 6.166, 18.357], [2.651, 6.249, 22.337], [5.42, 4.494, 19.141], [4.112, 1.049, 17.176], [1.364, 6.246, 18.638], [3.969, 8.533, 14.606], [-0.327, 2.794, 17.361], [0.101, 7.952, 19.144], [-0.01, 4.504, 21.235], [5.147, 5.903, 16.864], [1.356, 8.002, 22.706], [0.292, 1.002, 19.09], [2.56, 7.831, 18.344], [7.902, 9.749, 22.338], [6.605, 1.004, 22.717], [9.653, 8.064, 17.223], [5.804, 8.033, 19.059], [3.796, 4.496, 22.756], [-0.012, 8.004, 21.231], [5.237, 8.001, 21.237], [7.742, 4.449, 17.834], [5.251, 2.79, 17.034], [7.874, 1.354, 18.384], [7.701, 7.18, 17.133], [5.446, 1.009, 19.03], [5.439, 9.875, 16.813], [1.614, 2.201, 13.126], [0.407, 9.675, 17.121], [5.923, 8.15, 11.716], [9.339, 8.144, 15.267], [7.873, 7.214, 15.287], [0.677, 4.289, 15.211], [8.031, 1.876, 11.811], [5.427, 9.321, 15.11], [0.145, 1.199, 15.379], [9.284, 1.323, 12.891], [9.041, 1.47, 14.614], [8.582, 3.059, 15.107]]}, "run_times": ["melt and quench of 2 cells with the learned potential PET-MAD, 64 runs (156 atoms): 2,518 to 5,607 s each on 4 vCPUs (AMD EPYC, Intel Xeon).", "r²SCAN relaxation, 128 runs (156 atoms): 89 to 1,239 s each on 16 vCPUs (AMD EPYC, Intel Xeon).", "HSE06 single point, 3 runs (156 atoms): 444 to 1,556 s each on 16 vCPUs (AMD EPYC, Intel Xeon)."]}